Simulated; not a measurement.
{"formula": "Ge2TeSe", "space_group": "R3m", "property": "doping limits", "method": {"name": "r²SCAN+rVV10 supercells of the charged native defects, at one k-point, corrected for their size, and set against HSE06's band edges", "program": "VASP 6.6.1, with our DFT code for the band edges and the permittivity, and pydefect 0.10.1 for the correction", "known_error": "Where two crystals' limits differed by 0.75 eV or more, the one with the lower value had reached the higher measured carrier density in 26 of 26 p-type pairs, mostly against three oxides, and 36 of 47 n-type ones, and in wide gaps the limits can be too hopeful by 0.7 eV or more."}, "notes": ["The limits are from vacancies of Ge, Te and Se; interstitial Ge, Te and Se; the antisites Se on Ge, Te on Ge, Ge on Se and Ge on Te. Net charges are in brackets, with any spin. With its electrons paired, each is taken at its usual charges. Unpaired electrons are tried where one of those states has a level for them. A listed state needn't be the defect's stable one anywhere in the gap, and at a high charge may include carriers that the host traps beside it. The supercell has 48 atoms, and its images lie 11.4 Å apart. There, at one mean-value k-point, away from Γ, VASP relaxed 31 defect structures with PBEsol, and then, with r²SCAN+rVV10, each defect's best at each charge that it held. A relaxation stops, often at its first step in the second functional, once it is predicted to gain under 4 meV more in the first or 8 meV in the second, and that gain is counted. One that runs out of steps may have up to 50 meV left. The size correction (after Kumagai and Oba) uses a static permittivity of 16 to 26 by axis.", "A limit is the Fermi level at which the first of these native defects costs nothing, and says nothing of whether a dopant dissolves or is shallow.", "The remaining notes are on the crystal's structure and ground state.", "With spin–orbit coupling a gap in r²SCAN+rVV10 is usually too narrow, so it needn't be nearer the real one than the gap without."], "caution": "Some of these results are doubtful; see the notes after them.", "structure": {"cell": {"a": 3.941, "c": 23.933}, "sites": [["Ge", "3a", 0, 0, 0], ["Ge", "3a", 0, 0, 0.17], ["Te", "3a", 0, 0, 0.5681], ["Se", "3a", 0, 0, 0.3864]], "relaxed_in": "r²SCAN+rVV10", "starting_structure": "a calculated one from the Alexandria database"}, "values": {"host_band_gap_eV": 0.45, "p_type_limit_above_valence_band_eV": -0.79, "n_type_limit_below_conduction_band_eV": 0.43, "growth_for_these_limits": "the best for each doping"}, "ground_state": {"method": "r²SCAN+rVV10", "program": "our DFT code", "energy_above_hull_meV_per_atom": 85, "magnetic_order": "none"}, "notes_on_the_results": {"notes": ["Aligned by the mean electrostatic potential, HSE06's valence-band top lies 0.04 eV below r²SCAN+rVV10's, and its conduction-band bottom 0.15 eV above r²SCAN+rVV10's, whose gap is 0.26 eV with the supercell's settings. These values leave out spin–orbit coupling, which narrows the ground state's gap by 0.14 eV. The chemical potentials are bounded by the crystal's competing phases, calculated in our DFT code with r²SCAN+rVV10 at 0 K. Any lower form of its own formula is ignored. These energies put the crystal 85 meV per atom above its competing phases of other formulas, so it is taken as level with them, which narrows the chemical potentials' range or fixes them. No growth is in equilibrium with so unstable a crystal. Its own atoms' chemical potentials are on average 0.09 eV higher than those that are used, and one element's may be many times that, which could shift a limit either way.", "p-type limit: −0.79 eV, counted from the valence-band top into the gap, and so inside the band. Only with the Fermi level there would interstitial Ge (2+) and Te on Ge (2+) cost nothing. This is with chemical potentials, counted from the elements at 0 K, of −0.09 eV for Ge, −0.05 eV for Te and −0.40 eV for Se, in equilibrium with solid GeSe from Alexandria and solid GeTe from Alexandria. The limit depends on how stable solid GeTe really is, for which only a predicted structure was used.", "In that growth, with the Fermi level at the valence-band top, the formation energies, in the order in which the donors would pin it, are 1.57 eV for interstitial Ge (2+), 1.57 eV for Te on Ge (2+), 2.03 eV for Se on Ge (2+), 2.15 eV for the Se vacancy (2+), 2.56 eV for the Te vacancy (2+), 1.57 eV for interstitial Ge (+, spin 1/2), 2.12 eV for the Se vacancy (+, spin 1/2) and 2.18 eV for the Te vacancy (+, spin 1/2). Where a defect costs more at a greater charge, by these energies it never takes that charge with the Fermi level in the gap. Interstitial Ge (2+) has 3 Se at 2.56 to 2.73 Å and 3 Ge at 2.74 to 2.82 Å.", "n-type limit: 0.43 eV, counted from the conduction-band bottom into the gap. With the Fermi level there, the Ge vacancy (2−) costs nothing. This is with chemical potentials, counted from the elements at 0 K, of 0.00 eV for Ge, −0.14 eV for Te and −0.48 eV for Se, in equilibrium with elemental Ge, solid GeSe from Alexandria and solid GeTe from Alexandria.", "In that growth, with the Fermi level at the conduction-band bottom, the formation energies, in the order in which the acceptors would pin it, are −0.87 eV for the Ge vacancy (2−), 0.23 eV for interstitial Se (2−), 0.29 eV for Ge on Te (2−), 0.61 eV for Ge on Se (2−), 0.72 eV for interstitial Te (2−), 0.93 eV for the Te vacancy (2−), 1.10 eV for the Se vacancy (2−), 0.77 eV for Ge on Te (−, spin 1/2), 0.81 eV for Ge on Se (−, spin 1/2), 0.87 eV for interstitial Se (−, spin 1/2), 1.30 eV for interstitial Te (−, spin 1/2) and 1.38 eV for the Se vacancy (−, spin 1/2). Around the Ge vacancy (2−), its 3 nearest Te (at first 2.75 Å away) move about 0.1 Å inwards.", "Interstitial Ge (4+), interstitial Ge (3+), Se on Ge (+) and Te on Ge (+) are left out, since each doesn't hold that charge here, and takes electrons from the valence band or from distant atoms. A hole or an electron in a wide orbital that is made of a band's own states is taken to move with that band's edge from r²SCAN to HSE06. The formation energies above include that change, which is 0.14 eV for the Te vacancy (2+), 0.11 eV for the Te vacancy (+, spin 1/2), 0.07 eV for Se on Ge (2+), 0.07 eV for Te on Ge (2+), 0.04 eV for interstitial Se (−, spin 1/2), 0.04 eV for interstitial Te (−, spin 1/2) and 0.04 eV for Ge on Te (−, spin 1/2). Far inside a band, a charge state that wasn't calculated can form first. So may one that the defect doesn't hold at the band's edge. Such a limit can therefore be too hopeful, by up to about 1 eV.", "The remaining notes are on the crystal's structure and ground state.", "Another structure of this formula, one from the Materials Project in space group R-3m, whose strongest bonds, judged by their lengths, form a three-dimensional network, lies 11 meV per atom below the crystal.", "In r²SCAN+rVV10, a gap as narrow as this crystal's is often half the real one, or less."]}, "run_times": {"this_property": ["Our DFT code, r²SCAN single point, 2 runs (4 atoms): 5 s (100 k-points) and 7 s (432 k-points) on 4 vCPUs (AMD EPYC).", "Our DFT code, r²SCAN single point with band energies, 6 runs (4 atoms, 256 k-points): from 6 s (bands at 23 k-points) to 10 s (bands at 152 k-points) on 4 vCPUs (AMD EPYC), summing to 45 s.", "Our DFT code, HSE06 single point with band energies (4 atoms, 196 k-points, bands at 6 k-points): 80 s on 16 vCPUs (AMD EPYC).", "Our DFT code, r²SCAN DFPT Γ-point phonons, permittivity and Born charges with their ground state (4 atoms, 256 k-points, 864-point k-mesh for the density and further k-points of its own for the field's response): 37 s on 16 vCPUs (AMD EPYC).", "pydefect, finite-size charge corrections, 52 runs: 2 to 5 s each on 4 vCPUs (AMD EPYC), summing to 2.3 min.", "Its runs, timed or not, include those on the perfect crystal, and any on an element, but not those behind its hull of competing phases."]}}